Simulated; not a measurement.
{"formula": "SrGeSe3", "space_group": "C2/m", "property": "refractive index and optical absorption", "method": {"name": "r²SCAN+rVV10 by independent particles, moved to HSE06's gap, without excitons, local fields, phonons or spin–orbit coupling", "program": "dft", "known_error": "In our tests on 54 crystals with direct gaps over 1.2 eV, it missed the refractive index measured below the gap by 3% on average, while Abbe numbers were about a quarter too high, and absorption near the edge was often only half the measured."}, "notes": ["The onsets share the error of HSE06's gap. In our tests on 150 semiconductors to which it gave 1 to 4 eV, HSE06 missed the measured gap by 0.3 eV on average, and was up to about 1 eV too narrow in ionic ones.", "The remaining notes are on the crystal's structure and ground state.", "The gap in r²SCAN+rVV10 is typically 20 to 30% too narrow, by our tests."], "structure": {"cell": {"a": 12.201, "b": 9.441, "c": 4.78, "beta": 92.18}, "sites": [["Sr", "4i", 0.2093, 0, 0.7664], ["Ge", "4g", 0, 0.3249, 0], ["Se", "4i", 0.3961, 0, 0.247], ["Se", "8j", 0.1356, 0.2067, 0.2558]], "relaxed_in": "r²SCAN+rVV10", "starting_structure": "a calculated one from the Alexandria database"}, "values": {"refractive_index_at_long_wavelengths": 2.56, "electronic_permittivity": 6.55, "refractive_index_at_589_nm": 2.85, "refractive_index_at_589_nm_by_polarisation": {"at 21° from c": 2.66, "along b": 2.85, "at 23° from a": 3.03}, "birefringence_at_long_wavelengths": 0.271, "birefringence_at_589_nm": 0.371, "abbe_number": null, "onset_of_direct_absorption_at_1_per_μm_eV": 2.39, "onset_above_band_gap_eV": 0.41, "onset_of_direct_absorption_at_10_per_μm_eV": 2.63, "direct_absorption_at_589_nm_per_μm": 0, "efficiency_of_an_ideal_solar_cell_0.5_μm_thick_by_direct_absorption_percent": 13.7}, "ground_state": {"method": "r²SCAN+rVV10", "program": "dft", "energy_above_hull_meV_per_atom": 63, "magnetic_order": "none"}, "notes_on_the_results": {"notes": ["Every transition is moved up by 0.50 eV, which makes the least direct gap 2.16 eV, as in HSE06. The band gap in HSE06 is 1.98 eV, and without phonons nothing is absorbed between the two.", "The transition across r²SCAN+rVV10's least direct gap, at Γ, is allowed: its Kane energy 2|p|²/m is 1.24 eV, as a mean over polarisations.", "Some polarisation reaches 1 per μm at 2.20 eV, and at 2.50 eV all of them do, a spread of 0.30 eV. The first polarisation lies at 21° from a and the last at 15° from c, 82° apart.", "Up to 9 eV, the mean ε₂, smoothed by 0.1 eV, has peaks of 4.6 at 3.3 eV and 9.1 at 6.0 eV.", "The mean index rises by 0.4561 from 656 to 486 nm, for an Abbe number of 4.1, which doesn't count, since the crystal absorbs at or near those wavelengths.", "Sunlight (AM1.5G) offers 15.0 mA/cm² above the band gap of 1.98 eV, of which a film 500 nm thick on a mirror, with no reflection at its front, absorbs 8.9 by direct transitions. With only the radiative loss of a perfect absorber with that gap, a film's efficiency would be 13.7%."]}, "run_times": {"this_property": ["HSE06 single point with band energies (10 atoms, 54 k-points, bands at 7 k-points): 32 s on 16 vCPUs (AMD EPYC).", "r²SCAN+rVV10 single point with independent-particle optics (10 atoms, 72 k-points, 36-point k-mesh for the optics, 132 bands, k·p interpolation between the k-points): 96 s on 4 vCPUs (AMD EPYC).", "r²SCAN+rVV10 single point with independent-particle optics (10 atoms, 72 k-points, 1 k-point for the optics, 29 empty bands): 33 s on 4 vCPUs (AMD EPYC).", "Together these used 17 vCPU-minutes."]}}